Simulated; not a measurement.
{"formula": "CrH2", "space_group": "I4/mmm", "property": "surface energy and work function", "of": {"face": "(1 1 0)", "terminations": ["2 H, with Cr at 1.10 Å beneath it as cut", "Cr, with 2 H at 1.10 Å beneath it as cut"]}, "method": {"name": "r²SCAN on a slab", "program": "dft", "known_error": "In our r²SCAN tests on four faces of Fe and Ni, work functions were 0.25 to 1.0 eV too low, and Fe's mean surface energy matched measurement; other magnets' are untested."}, "notes": ["The slab was started in the crystal's magnetic order, and no other was tried at the face.", "The surface stress is rough: in our test on one face of a metal, it went from 0.8 to 1.9 N/m with the mesh and the thickness.", "The moments are sizes, for each element's outermost atoms, however deep those lie. Each is within a sphere whose radius is about 0.4 of its atom's shortest bond, so a change in that bond at the face changes the value by that alone.", "The cut breaks 43.8 Cr–H (1.87 Å) and 21.9 Cr–Cr (3.03 Å) bonds per nm², for the two new faces together.", "The slab's two sides differ, so its energy and stress are their means, and any pair of numbers is in the order of the terminations.", "The slab is bare and stoichiometric. A learned potential (PET-OMat) chose its cut and starting positions, from which r²SCAN relaxed it, with its middle held. A reconstruction may have been missed, and no other thickness was tried.", "The remaining notes are on the crystal's structure and ground state.", "r²SCAN can give a metal moments that are too large, or that the real one lacks, and can choose the wrong order."], "caution": "The crystal's structure or ground state is in some doubt; see the notes after the results.", "values": {"mean_surface_energy_J_per_m2": 1.81, "work_function_eV": [5.02, 4.44], "mean_tensile_surface_stress_averaged_over_directions_N_per_m": 1.3, "outer_atoms_move_out_from_slab_middle_A": [{"H": -0.19}, {"Cr": -0.07}], "moment_within_spheres_of_topmost_atoms_μB": [{"Cr": 1.94}, {"Cr": 2.82}], "their_moment_within_spheres_in_the_crystal_μB": [{"Cr": 2.45}, {"Cr": 2.45}]}, "structure": {"cell": {"a": 3.12, "c": 4.142}, "sites": [["Cr", "2a", 0, 0, 0], ["H", "4d", 0, 0.5, 0.25]], "relaxed_in": "r²SCAN", "starting_structure": "a calculated one from the Materials Project", "slab": {"atoms": 30, "thickness_A": 11.0, "surface_cell": {"a": 4.14, "b": 4.41, "gamma": 90.0}}}, "ground_state": {"method": "r²SCAN", "program": "dft", "energy_above_hull_meV_per_atom": 0, "magnetic_order": "antiferromagnetic"}, "notes_on_the_results": {"notes": ["Another cut of this face gives 1.09 J/m².", "The remaining notes are on the crystal's structure and ground state.", "The crystal's relaxation began in space group Fm-3m with 3 atoms in the primitive cell, and didn't keep that symmetry.", "Against the structure on which the magnetic orders were first compared, the lowest one's relaxation strains the crystal by up to 4.6%."]}, "run_times": {"this_property": ["The learned potential PET-OMat, first guess at the structure, which DFT may not use (6 atoms): 6 s on 4 vCPUs (AMD EPYC).", "The learned potential PET-OMat, screening and relaxations of candidate slabs, 3 runs (at most 96 atoms): from 33 s (1 face) to 1.9 min (12 faces) on 16 vCPUs, summing to 3.1 min.", "r²SCAN relaxation in a fixed cell, 5 runs (spin-polarised, cell with vacuum): from 20 s (30 atoms, 81 k-points, 5 steps) to 49 s (24 atoms, 108 k-points, 5 steps) on 16 vCPUs (Intel Xeon), summing to 2.9 min.", "r²SCAN single point, 9 runs (spin-polarised): from 6 s (12 atoms, 2,646 k-points) to 51 s (48 atoms, 126 k-points, cell with vacuum) on 16 vCPUs, summing to 3.8 min.", "Together these used 2.6 vCPU-hours.", "These runs were for 5 cuts of its faces together."]}}